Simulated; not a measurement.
{"formula": "RaAgAmS3", "space_group": "C2/m", "property": "relaxed structure and formation energy", "method": {"name": "r²SCAN+rVV10", "program": "dft", "known_error": "On compounds of Pa to Cm in our tests, with or without rVV10, it missed over 50 measured formation enthalpies by 0.07 to 0.08 eV per atom and 147 volumes by 2.2% on average."}, "notes": ["DFT took every step of the relaxation. No distortion of lower symmetry was looked for, except any that an order of spins or orbitals brings, so the crystal may be unstable against one.", "The values with spin–orbit coupling rest on a further run, with no atom moved and the spins started along c. All the others leave it out. With Pa to Cm we haven't tested the coupling's effect on the formation energy against measurement, and it can differ much between functionals and between programs.", "The hull is built from a list of measured and predicted phases of these elements, in the same method. Most of those were relaxed by a learned potential and then loosely by DFT, which in a few left the potential's cell as it was.", "In our tests the cohesive energies of 22 transition metals missed by 0.4 eV per atom on average, and a compound carries its elements' errors in proportion.", "In our tests the cohesive energies of Th to Cm missed by up to 1 eV per atom.", "The density takes Am's mass number as 243.", "The states at the Fermi level are averaged over about 0.1 eV.", "A label such as S1 counts that element's sites, in the structure's order.", "Nearly all the compounds of Am and Ra from which the hull is built are copies of like elements' compounds, so a missing competing phase is likelier than usual.", "A partly filled 5f shell has several states in r²SCAN, and a calculation can end in one that is up to 0.1 eV per atom above the lowest, with another gap and another ranking of the magnetic orders. In our tests against measurement, r²SCAN bound trivalent americium too weakly, by about 0.8 eV for each Am atom, and tetravalent by 0.4. So it can make americium divalent where it really isn't.", "The moments on americium are the spins alone, without the orbital moment. In trivalent americium, the usual kind, the orbital moment cancels the spin, so americium may really have no moment.", "Radium and americium have no stable isotopes, so this crystal is radioactive.", "r²SCAN puts the filled 5f levels of americium too high and the empty ones too low, which can close a gap, and then makes its magnetic order unreliable.", "r²SCAN+rVV10 can give a metal moments that are too large, or that the real one lacks, and can choose the wrong order."], "caution": "Some of these results are doubtful; see the notes after them.", "structure": {"cell": {"a": 17.689, "b": 4.182, "c": 8.638, "beta": 103.74}, "sites": [["Ag", "4i", 0.0149, 0, 0.7043], ["Ra", "4i", 0.3638, 0, 0.9324], ["Am", "4i", 0.3376, 0, 0.4216], ["S", "2a", 0, 0, 0], ["S", "2d", 0, 0.5, 0.5], ["S", "4i", 0.1748, 0, 0.3693], ["S", "4i", 0.1723, 0, 0.7982]], "relaxed_in": "r²SCAN+rVV10", "before_relaxation": {"source": "a guess, made by putting other elements into another crystal's structure, with its cell estimated from like compounds, by learned potentials and a fit to DFT's volumes", "space_group": "C2/m", "cell": {"a": 17.688, "b": 4.232, "c": 8.758, "beta": 103.72}, "sites": [["Ag", "4i", 0.0236, 0, 0.7124], ["Ra", "4i", 0.3657, 0, 0.9276], ["Am", "4i", 0.3368, 0, 0.417], ["S", "2a", 0, 0, 0], ["S", "2d", 0, 0.5, 0.5], ["S", "4i", 0.1738, 0, 0.3669], ["S", "4i", 0.1767, 0, 0.8093]]}}, "values": {"formation_energy_eV_per_atom": -1.663, "energy_above_hull_meV_per_atom": 46, "cohesive_energy_eV_per_atom": 4.45, "band_gap_eV": 0.0, "states_at_fermi_level_per_eV_per_atom": 0.38, "unenhanced_sommerfeld_coefficient_mJ_per_K2_per_mol_of_atoms": 0.9, "density_g_per_cm3": 7.2, "volume_Å3_per_atom": 25.86, "magnetic_order": "ferromagnetic", "kind_of_order_is_decided_in_this_method": false, "net_moment_μB_per_formula_unit": 6.0, "formation_energy_with_spin_orbit_eV_per_atom": -1.685, "band_gap_with_spin_orbit_eV": 0.0, "states_at_fermi_level_with_spin_orbit_per_eV_per_atom": 0.43, "dimensions_of_bonding": 3, "is_polar": false, "nearest_neighbours_Å": {"Ag–S": 2.63, "Am–S": 2.79, "Ra–S": 3.14}, "neighbours": {"Ag": "5 S (1 at 2.63, 3 at 2.71 and 1 at 3.26 Å) [distorted AgS₅ trigonal bipyramid]", "Ra": "7 S at 3.14 to 3.31 Å", "Am": "6 S (1 at 2.79, 2 at 2.80 and 3 at 2.81 Å) [AmS₆ octahedron, angles 83 to 97°]", "S1": "2 Ag at 2.63 Å (180° apart) and 4 Ra at 3.14 Å", "S2": "4 Ag at 2.71 Å and 2 Am at 2.79 Å", "S3": "3 Am at 2.81 Å, 1 Ag at 3.26 Å and 2 Ra at 3.28 Å", "S4": "1 Ag at 2.71 Å, 2 Am at 2.80 Å and 3 Ra (2 at 3.30 and 1 at 3.31 Å)"}, "shortest_distances_of_other_pairs_Å": {"Ag–Ag": 3.44, "Ag–Am": 3.7, "Ag–Ra": 3.95}, "lowest_mixture_of_other_formulas": [{"formula": "RaAm2S4", "space_group": "Pnma", "share_of_atoms": 0.467, "formation_energy_eV_per_atom": -2.127, "structure_is_by_analogy": true}, {"formula": "Ra2Ag5AmS6", "space_group": "C2/m", "share_of_atoms": 0.467, "formation_energy_eV_per_atom": -1.137, "structure_is_by_analogy": true}, {"formula": "RaS", "space_group": "Fm-3m", "share_of_atoms": 0.067, "formation_energy_eV_per_atom": -2.289, "structure_is_by_analogy": true}], "energy_above_that_mixture_meV_per_atom": 13}, "notes_on_the_results": {"notes": ["Through its 5 S, Ag shares edges with 1 Ag, 4 Ra and 4 Am, and corners with 5 Ag (Ag–S–Ag 101 to 180°), 1 Ra and 1 Am. Through its 7 S, Ra shares faces with 2 Ra, edges with 4 Ag, 3 Ra and 4 Am, and corners with 1 Ag, 2 Ra and 4 Am. Through its 6 S, Am shares edges with 4 Ag, 4 Ra and 4 Am, and corners with 1 Ag, 4 Ra and 1 Am (Am–S–Am 180°).", "The formation energy is relative to fcc Ag, bcc Ra, double hcp Am (antiferromagnetic in r²SCAN+rVV10, unlike the real metal) and orthorhombic S₈.", "The crystal lies 46 meV per atom above another structure of this formula, one built by analogy with a form of BaNdAgS₃, in space group Cmcm. That structure has a formation energy of −1.709 eV per atom and 25.4 Å³ per atom, and is listed with 12 atoms in its primitive cell. On its own mesh of k-points, that structure's gap is zero in r²SCAN+rVV10 (a full calculation may find another magnetic order, and a gap that differs by about 1 eV).", "The relaxed crystal is itself among the listed phases, one built by analogy with a form of BaTbAgS₃.", "The magnetic order is undecided, since the lowest states are too close to rank with confidence."]}, "run_times": {"relaxation_and_ground_state": ["r²SCAN+rVV10 single point (12 atoms, 36 k-points, spin-polarised): 1.7 min on 4 vCPUs (Intel Xeon).", "r²SCAN+rVV10 single point, 16 runs (spin-polarised): from 21 s (12 atoms, 120 k-points, light settings) to 8.1 min (48 atoms, 30 k-points, light settings) on 16 vCPUs, summing to 38 min.", "r²SCAN+rVV10 relaxation (12 atoms, 144 k-points, spin-polarised, 8 steps): 8.9 min on 16 vCPUs (Intel Xeon).", "r²SCAN+rVV10 single point with band energies, 2 runs (12 atoms, 288 k-points, spin-polarised): 1.8 min (bands at 204 k-points) and 1.9 min (bands at 5 k-points) on 16 vCPUs.", "r²SCAN+rVV10 single point with density of states (12 atoms, 80 k-points, 640-point k-mesh for the density of states, spin-polarised): 2.0 min on 16 vCPUs (Intel Xeon).", "r²SCAN+rVV10+SOC single point with density of states (12 atoms, 80 k-points, 640-point k-mesh for the density of states): 11 min on 16 vCPUs (Intel Xeon).", "Together these used 17 vCPU-hours."]}}